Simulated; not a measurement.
{"formula": "Mg8Au2Al", "space_group": "Imm2", "property": "Bader charges", "method": {"name": "r²SCAN, with Bader's analysis of the density", "program": "our DFT code", "known_error": "In our tests on over 100 crystals, our DFT code's and VASP's mean charges of an element differed by 0.01 e in the median, and by about 0.3 e at most, in perchlorates, where our DFT code's match a calculation with all the electrons."}, "notes": ["Sites are numbered by element in the order of the structure's list, and are given only where an element's atoms differ by 0.05 e or more.", "A Bader charge is not an oxidation state: in a salt it's usually smaller, and in an alloy it also counts how the atoms share the space.", "Our own script averages the atoms' charges, and gives any maximum of the density on a bond between two like atoms of a non-metal or metalloid to those atoms.", "Electrons between the atoms, as in an electride, count as an atom's unless the density has a maximum there.", "The values leave out spin–orbit coupling."], "values": {"mean_charges_e": {"Mg": 1.46, "Au": -4.05, "Al": -3.55}, "charges_of_unlike_sites_e": {"Mg1": 1.42, "Mg2": 1.41, "Mg3": 1.5, "Mg4": 1.47, "Mg5": 1.45}, "mean_basin_volumes_Å3": {"Mg": 7.5, "Au": 52.8, "Al": 52.0}}, "structure": {"cell": {"a": 4.616, "b": 6.877, "c": 13.704}, "sites": [["Mg", "2a", 0, 0, 0], ["Mg", "2a", 0, 0, 0.3337], ["Mg", "4d", 0, 0.222, 0.5187], ["Mg", "4d", 0, 0.2408, 0.8194], ["Mg", "4d", 0, 0.2756, 0.1647], ["Au", "2b", 0, 0.5, 0.6651], ["Au", "2b", 0, 0.5, 0.9859], ["Al", "2b", 0, 0.5, 0.3487]], "relaxed_in": "r²SCAN", "starting_structure": "a calculated one from the Alexandria database"}, "ground_state": {"method": "r²SCAN", "program": "our DFT code", "energy_above_hull_meV_per_atom": 44, "magnetic_order": "none"}, "notes_on_the_results": {"notes": ["The remaining notes are on the crystal's structure and ground state.", "The crystal's relaxation began in space group P1 with 11 atoms in the primitive cell, and ended within 0.03 Å of the higher symmetry of space group Imm2."]}, "run_times": {"this_property": ["Our DFT code, r²SCAN single point with Bader charges (11 atoms, 504 k-points): 45 s on 16 vCPUs (Intel Xeon)."]}}